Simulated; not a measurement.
{"series": "On fluorinated bixbyite In₂O₃(111), with 3.4 F per nm², one In atom takes one CH₃COO after another", "what_changes": "their number", "about": "These values are gathered from the members' own records, and the series may have further members that aren't given here. A pair of members is compared in the methods that have both. The methods disagree on it if two put it in opposite orders, each by more than any stated margin, and it's otherwise too close to tell if one is within that margin. Signs are counted likewise. A percentage is null where the mean size is within the margin. Agreement between methods doesn't show that they're right.", "quantities": [{"quantity": "the energy to take up the last ligand from its acid, in eV", "methods_and_checks": ["A model of a step in thermal atomic layer etching. Materials and reagents are varied systematically, so this pair needn't be a known or workable etch. Each value is the energy of its equation's right side less the left, so a large positive one is a very unfavourable step. What isn't in square brackets is a gas. Each gas is the one written molecule, though some would condense or form dimers, as those of Al and Ga do strongly. Plane-wave PAW DFT, with no zero-point terms. Learned potentials proposed the structures, r²SCAN+rVV10 converged them, and any other method is a single point on those. RPBE has no dispersion term, so can put a state that dispersion binds, as it does a large adsorbed molecule, far too high. This sort missed our check against the temperatures at which chlorosilanes and TiCl₄ begin to etch fluoride powders, which tests only an order. Over 17 cases, the energy of an atom's whole removal from one flat face in r²SCAN+rVV10 put 28 of 38 like pairs (74%) in the measured order, where the mark was 75% and chance gives 50%. Those cases rest on seven slabs, and no other ligand or sort of surface was tested. With two or more ligands on the atom, one search alone can miss a far lower form. "], "members": [{"member": "1", "note": "[surface] + CH₃COOH → [In with 1 CH₃COO] + HF. By a learned potential, the surface with 1 CH₃COO on its In atom and 1 F fewer is metastable by about 0.4 eV.", "r²SCAN+rVV10": -0.18, "HSE06-D3(BJ)": -0.26, "rev-vdW-DF2": -0.07, "RPBE": 0.42, "ωB97M-V": -0.25}, {"member": "2", "note": "[In with 1 CH₃COO] + CH₃COOH → [In with 2 CH₃COO] + HF. By a learned potential, the surface with 2 CH₃COO on its In atom and 2 F fewer is metastable by about 0.5 eV.", "r²SCAN+rVV10": -0.12, "HSE06-D3(BJ)": -0.18, "rev-vdW-DF2": 0.0, "RPBE": 0.6, "ωB97M-V": -0.19}, {"member": "3", "note": "[In with 2 CH₃COO] + CH₃COOH → [In with 3 CH₃COO] + HF. By a learned potential, the surface with 3 CH₃COO on its In atom and 3 F fewer is metastable by about 1.2 eV.", "r²SCAN+rVV10": -0.14, "HSE06-D3(BJ)": -0.19, "rev-vdW-DF2": -0.02, "RPBE": 0.64, "ωB97M-V": -0.21}], "agreement": {"margin": 0.03, "all methods but RPBE": {"on_each_member's_sign": {"agree": 1, "disagree": 0, "too_close_to_tell": 2}, "on_each_pair's_order": {"agree": 2, "disagree": 0, "too_close_to_tell": 1}}, "all methods": {"on_each_member's_sign": {"agree": 0, "disagree": 3}, "on_each_pair's_order": {"agree": 2, "disagree": 0, "too_close_to_tell": 1}}, "HSE06-D3(BJ) against r²SCAN+rVV10": {"on_each_member's_sign": {"agree": 3, "disagree": 0}, "on_each_pair's_order": {"agree": 2, "disagree": 0, "too_close_to_tell": 1}, "mean_difference": -0.0633, "mean_absolute_difference_as_percent_of_the_mean_size": 43.2, "mean_absolute_difference_in_changes_between_members_as_percent_of_their_mean_size": 50.0}, "rev-vdW-DF2 against r²SCAN+rVV10": {"on_each_member's_sign": {"agree": 1, "disagree": 0, "too_close_to_tell": 2}, "on_each_pair's_order": {"agree": 2, "disagree": 0, "too_close_to_tell": 1}, "mean_difference": 0.117, "mean_absolute_difference_as_percent_of_the_mean_size": 79.5, "mean_absolute_difference_in_changes_between_members_as_percent_of_their_mean_size": 16.7}, "ωB97M-V against r²SCAN+rVV10": {"on_each_member's_sign": {"agree": 3, "disagree": 0}, "on_each_pair's_order": {"agree": 2, "disagree": 0, "too_close_to_tell": 1}, "mean_difference": -0.07, "mean_absolute_difference_as_percent_of_the_mean_size": 47.7, "mean_absolute_difference_in_changes_between_members_as_percent_of_their_mean_size": 0.0}, "RPBE against r²SCAN+rVV10": {"on_each_member's_sign": {"agree": 0, "disagree": 3}, "on_each_pair's_order": {"agree": 2, "disagree": 0, "too_close_to_tell": 1}, "mean_difference": 0.7, "mean_absolute_difference_as_percent_of_the_mean_size": 477.3, "mean_absolute_difference_in_changes_between_members_as_percent_of_their_mean_size": 300.0}}}, {"quantity": "the energy for the atom to leave with its ligands, in eV", "methods_and_checks": ["A model of a step in thermal atomic layer etching. Materials and reagents are varied systematically, so this pair needn't be a known or workable etch. Each value is the energy of its equation's right side less the left, so a large positive one is a very unfavourable step. What isn't in square brackets is a gas. Each gas is the one written molecule, though some would condense or form dimers, as those of Al and Ga do strongly. Plane-wave PAW DFT, with no zero-point terms. Learned potentials proposed the structures, r²SCAN+rVV10 converged them, and any other method is a single point on those. RPBE has no dispersion term, so can put a state that dispersion binds, as it does a large adsorbed molecule, far too high. This sort missed our check against the temperatures at which chlorosilanes and TiCl₄ begin to etch fluoride powders, which tests only an order. Over 17 cases, the energy of an atom's whole removal from one flat face in r²SCAN+rVV10 put 28 of 38 like pairs (74%) in the measured order, where the mark was 75% and chance gives 50%. Those cases rest on seven slabs, and no other ligand or sort of surface was tested. With two or more ligands on the atom, one search alone can miss a far lower form. "], "members": [{"member": "1", "note": "[In with 1 CH₃COO] → [vacancy] + InF₂(CH₃COO). By a learned potential, the surface with 1 CH₃COO on its In atom and 1 F fewer is metastable by about 0.4 eV.", "r²SCAN+rVV10": 6.13, "HSE06-D3(BJ)": 5.76, "rev-vdW-DF2": 4.99, "RPBE": 2.97, "ωB97M-V": 6.25}, {"member": "2", "note": "[In with 2 CH₃COO] → [vacancy] + InF(CH₃COO)₂. By a learned potential, the surface with 2 CH₃COO on its In atom and 2 F fewer is metastable by about 0.5 eV.", "r²SCAN+rVV10": 5.75, "HSE06-D3(BJ)": 5.48, "rev-vdW-DF2": 4.57, "RPBE": 2.11, "ωB97M-V": 5.97}, {"member": "3", "note": "[In with 3 CH₃COO] → [vacancy] + In(CH₃COO)₃. By a learned potential, the surface with 3 CH₃COO on its In atom and 3 F fewer is metastable by about 1.2 eV.", "r²SCAN+rVV10": 5.5, "HSE06-D3(BJ)": 5.33, "rev-vdW-DF2": 4.29, "RPBE": 1.33, "ωB97M-V": 5.82}], "agreement": {"margin": 0.03, "all methods but RPBE": {"on_each_member's_sign": {"agree": 3, "disagree": 0}, "on_each_pair's_order": {"agree": 3, "disagree": 0}}, "all methods": {"on_each_member's_sign": {"agree": 3, "disagree": 0}, "on_each_pair's_order": {"agree": 3, "disagree": 0}}, "HSE06-D3(BJ) against r²SCAN+rVV10": {"on_each_member's_sign": {"agree": 3, "disagree": 0}, "on_each_pair's_order": {"agree": 3, "disagree": 0}, "mean_difference": -0.27, "mean_absolute_difference_as_percent_of_the_mean_size": 4.7, "mean_absolute_difference_in_changes_between_members_as_percent_of_their_mean_size": 31.7}, "rev-vdW-DF2 against r²SCAN+rVV10": {"on_each_member's_sign": {"agree": 3, "disagree": 0}, "on_each_pair's_order": {"agree": 3, "disagree": 0}, "mean_difference": -1.18, "mean_absolute_difference_as_percent_of_the_mean_size": 20.3, "mean_absolute_difference_in_changes_between_members_as_percent_of_their_mean_size": 11.1}, "ωB97M-V against r²SCAN+rVV10": {"on_each_member's_sign": {"agree": 3, "disagree": 0}, "on_each_pair's_order": {"agree": 3, "disagree": 0}, "mean_difference": 0.22, "mean_absolute_difference_as_percent_of_the_mean_size": 3.8, "mean_absolute_difference_in_changes_between_members_as_percent_of_their_mean_size": 31.7}, "RPBE against r²SCAN+rVV10": {"on_each_member's_sign": {"agree": 3, "disagree": 0}, "on_each_pair's_order": {"agree": 3, "disagree": 0}, "mean_difference": -3.66, "mean_absolute_difference_as_percent_of_the_mean_size": 63.1, "mean_absolute_difference_in_changes_between_members_as_percent_of_their_mean_size": 160.3}}}, {"quantity": "the energy of the whole removal from this site, in eV", "methods_and_checks": ["A model of a step in thermal atomic layer etching. Materials and reagents are varied systematically, so this pair needn't be a known or workable etch. Each value is the energy of its equation's right side less the left, so a large positive one is a very unfavourable step. What isn't in square brackets is a gas. Each gas is the one written molecule, though some would condense or form dimers, as those of Al and Ga do strongly. Plane-wave PAW DFT, with no zero-point terms. Learned potentials proposed the structures, r²SCAN+rVV10 converged them, and any other method is a single point on those. RPBE has no dispersion term, so can put a state that dispersion binds, as it does a large adsorbed molecule, far too high. This sort missed our check against the temperatures at which chlorosilanes and TiCl₄ begin to etch fluoride powders, which tests only an order. Over 17 cases, the energy of an atom's whole removal from one flat face in r²SCAN+rVV10 put 28 of 38 like pairs (74%) in the measured order, where the mark was 75% and chance gives 50%. Those cases rest on seven slabs, and no other ligand or sort of surface was tested. With two or more ligands on the atom, one search alone can miss a far lower form. "], "members": [{"member": "1", "note": "[surface] + CH₃COOH → [vacancy] + InF₂(CH₃COO) + HF.", "r²SCAN+rVV10": 5.94, "HSE06-D3(BJ)": 5.49, "rev-vdW-DF2": 4.92, "RPBE": 3.4, "ωB97M-V": 5.99}, {"member": "2", "note": "[surface] + 2 CH₃COOH → [vacancy] + InF(CH₃COO)₂ + 2 HF.", "r²SCAN+rVV10": 5.44, "HSE06-D3(BJ)": 5.04, "rev-vdW-DF2": 4.5, "RPBE": 3.12, "ωB97M-V": 5.52}, {"member": "3", "note": "[surface] + 3 CH₃COOH → [vacancy] + In(CH₃COO)₃ + 3 HF.", "r²SCAN+rVV10": 5.06, "HSE06-D3(BJ)": 4.7, "rev-vdW-DF2": 4.19, "RPBE": 2.99, "ωB97M-V": 5.16}], "agreement": {"margin": 0.03, "all methods but RPBE": {"on_each_member's_sign": {"agree": 3, "disagree": 0}, "on_each_pair's_order": {"agree": 3, "disagree": 0}}, "all methods": {"on_each_member's_sign": {"agree": 3, "disagree": 0}, "on_each_pair's_order": {"agree": 3, "disagree": 0}}, "HSE06-D3(BJ) against r²SCAN+rVV10": {"on_each_member's_sign": {"agree": 3, "disagree": 0}, "on_each_pair's_order": {"agree": 3, "disagree": 0}, "mean_difference": -0.403, "mean_absolute_difference_as_percent_of_the_mean_size": 7.4, "mean_absolute_difference_in_changes_between_members_as_percent_of_their_mean_size": 10.2}, "rev-vdW-DF2 against r²SCAN+rVV10": {"on_each_member's_sign": {"agree": 3, "disagree": 0}, "on_each_pair's_order": {"agree": 3, "disagree": 0}, "mean_difference": -0.943, "mean_absolute_difference_as_percent_of_the_mean_size": 17.2, "mean_absolute_difference_in_changes_between_members_as_percent_of_their_mean_size": 17.0}, "ωB97M-V against r²SCAN+rVV10": {"on_each_member's_sign": {"agree": 3, "disagree": 0}, "on_each_pair's_order": {"agree": 3, "disagree": 0}, "mean_difference": 0.0767, "mean_absolute_difference_as_percent_of_the_mean_size": 1.4, "mean_absolute_difference_in_changes_between_members_as_percent_of_their_mean_size": 5.7}, "RPBE against r²SCAN+rVV10": {"on_each_member's_sign": {"agree": 3, "disagree": 0}, "on_each_pair's_order": {"agree": 3, "disagree": 0}, "mean_difference": -2.31, "mean_absolute_difference_as_percent_of_the_mean_size": 42.2, "mean_absolute_difference_in_changes_between_members_as_percent_of_their_mean_size": 53.4}}}]}